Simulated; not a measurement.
{"formula": "YNi2Zn", "space_group": "P6_3/mmc", "property": "relaxed structure and formation energy", "method": {"name": "r²SCAN", "program": "dft", "known_error": "On alloys and other crystals with few anions or none in our tests, it missed measured formation enthalpies by 0.05 eV per atom and volumes by 1.5% on average. Its competing phases and elements may have used any of our builds. Put on one zero, their energies agreed within 0.13 meV per atom in nine of ten, but about one magnetic run in fifty ended in another state."}, "notes": ["A learned potential took the relaxation's first steps, and DFT finished it. No distortion of lower symmetry was looked for, except any that an order of spins or orbitals brings, so the crystal may be unstable against one.", "The hull is built from a list of measured and predicted phases of these elements, in the same method. Most of those were relaxed by a learned potential and then loosely by DFT, which in a few left the potential's cell as it was.", "In our tests the cohesive energies of 22 transition metals missed by 0.4 eV per atom on average, and a compound carries its elements' errors in proportion.", "The states at the Fermi level are averaged over about 0.1 eV.", "The formation energy is relative to hcp Y (ferromagnetic in r²SCAN, unlike the real metal; the moments lower that metal by about 40 meV per Y atom), ferromagnetic fcc Ni and hcp Zn."], "values": {"formation_energy_eV_per_atom": -0.381, "energy_above_hull_meV_per_atom": 36, "cohesive_energy_eV_per_atom": 4.11, "band_gap_eV": 0.0, "states_at_fermi_level_per_eV_per_atom": 0.54, "unenhanced_sommerfeld_coefficient_mJ_per_K2_per_mol_of_atoms": 1.28, "density_g_per_cm3": 6.98, "volume_Å3_per_atom": 16.16, "magnetic_order": "none", "dimensions_of_bonding": 3, "is_polar": false, "nearest_neighbours_Å": {"Ni–Zn": 2.43, "Y–Ni": 2.73}, "neighbours": {"Y": "8 Ni (2 at 2.73 and 6 at 2.92 Å) and 6 Zn at 3.24 Å", "Ni": "3 Zn at 2.43 Å, 3 Ni at 2.59 Å and 4 Y (1 at 2.73 and 3 at 2.92 Å)", "Zn": "6 Ni at 2.43 Å and 6 Y at 3.24 Å [distorted icosahedron]"}, "lowest_mixture_of_other_formulas": [{"formula": "Y3Ni6Zn2", "space_group": "Im-3m", "share_of_atoms": 0.786, "formation_energy_eV_per_atom": -0.42, "structure_is_from": "Alexandria"}, {"formula": "YNi2Zn3", "space_group": "P6/mmm", "share_of_atoms": 0.214, "formation_energy_eV_per_atom": -0.407, "structure_is_by_analogy": true}], "energy_above_that_mixture_meV_per_atom": 36}, "structure": {"cell": {"a": 4.105, "c": 8.859}, "sites": [["Y", "2c", "1/3", "2/3", 0.25], ["Ni", "4f", "1/3", "2/3", 0.5583], ["Zn", "2a", 0, 0, 0]], "relaxed_in": "r²SCAN", "before_relaxation": {"source": "a calculated one from the Alexandria database", "space_group": "P6_3/mmc", "cell": {"a": 4.159, "c": 8.858}, "sites": [["Y", "2c", "1/3", "2/3", 0.25], ["Ni", "4f", "1/3", "2/3", 0.5632], ["Zn", "2a", 0, 0, 0]]}}, "notes_on_the_results": {"notes": ["Another structure of this formula, one built by analogy in space group Fm-3m, lies 154 meV per atom above the crystal.", "No lower state came from starting with parallel spins."]}, "run_times": {"relaxation_and_ground_state": ["The learned potential PET-OMat, first guess at the structure, which DFT may not use (8 atoms): 10 s on 4 vCPUs (AMD EPYC).", "r²SCAN single point, 5 runs (8 atoms): from 5 s (324 k-points, light settings) to 16 s (324 k-points, spin-polarised, light settings) on 4 vCPUs, summing to 50 s.", "r²SCAN relaxation (8 atoms, 405 k-points, 6 steps): 19 s on 4 vCPUs (Intel Xeon).", "r²SCAN single point with band energies (8 atoms, 500 k-points, bands at 158 k-points): 28 s on 4 vCPUs (Intel Xeon).", "Together these used 7.1 vCPU-minutes."]}}